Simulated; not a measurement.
{"formula": "C10H13BiI2O2", "space_group": "C2/c", "property": "refractive index and optical absorption", "method": {"name": "r²SCAN with spin–orbit coupling, by independent particles, with the shift that would give HSE06's gap without the coupling, and without excitons, local fields or phonons", "program": "dft", "known_error": "In our tests it missed 15 measured gaps of compounds of Tl, Pb or Bi by 0.4 eV on average, mostly too low, and eight refractive indices were 4% too high."}, "notes": ["Each transition is smeared by 0.1 eV, which limits how well an onset is placed.", "Local fields, which are strong in a molecule or a molecular ion, would lower the index most along its bonds, and can halve the birefringence, though they hardly changed a carbonate's.", "The onsets rest on HSE06's gap, which is too narrow in such crystals, and leave out excitons, which lower a real edge and so take back much of that error, or reverse it. In our two tests, that gap lay 0.3 and 0.4 eV above the measured edge of absorption.", "The remaining notes are on the crystal's structure and ground state.", "In a crystal of molecules, the gap in r²SCAN+rVV10 was typically 35 to 45% narrower than by G₀W₀ in our tests.", "With spin–orbit coupling a gap in r²SCAN+rVV10 is usually too narrow, so it needn't be nearer the real one than the gap without."], "values": {"refractive_index_at_long_wavelengths": 1.97, "electronic_permittivity": 3.89, "refractive_index_at_589_nm": 2.1, "refractive_index_at_589_nm_by_polarisation": {"at 42° from a": 1.92, "along b": 2.0, "at 16° from c": 2.34}, "birefringence_at_long_wavelengths": 0.269, "birefringence_at_589_nm": 0.422, "abbe_number": 8.2, "onset_of_direct_absorption_at_1_per_μm_eV": 3.11, "onset_above_band_gap_eV": 0.02, "onset_of_direct_absorption_at_10_per_μm_eV": 3.12, "direct_absorption_at_589_nm_per_μm": 0, "efficiency_of_an_ideal_solar_cell_0.5_μm_thick_by_direct_absorption_percent": 3.3}, "structure": {"cell": {"a": 15.158, "b": 11.847, "c": 8.618, "beta": 116.4}, "sites": [["H", "4e", 0, 0.1485, 0.25], ["H", "8f", 0.122, 0.0456, 0.5032], ["H", "8f", 0.1105, 0.1911, 0.1449], ["H", "8f", 0.1751, 0.3779, 0.2244], ["H", "8f", 0.2113, 0.1436, 0.1103], ["H", "8f", 0.225, 0.4428, 0.0938], ["H", "8f", 0.2184, 0.1816, 0.7839], ["C", "4e", 0, 0.0569, 0.25], ["C", "4e", 0, 0.8231, 0.25], ["C", "8f", 0.069, 0.0012, 0.8924], ["C", "8f", 0.0686, 0.1188, 0.8932], ["C", "8f", 0.1386, 0.1834, 0.0479], ["C", "8f", 0.2123, 0.363, 0.1427], ["Bi", "4e", 0, 0.6347, 0.25], ["O", "8f", 0.1508, 0.2956, 0.9953], ["I", "8f", 0.0976, 0.3523, 0.5066]], "relaxed_in": "r²SCAN+rVV10", "starting_structure": "a measured one from the Crystallography Open Database"}, "ground_state": {"method": "r²SCAN+rVV10", "program": "dft", "energy_above_hull_meV_per_atom": 194, "magnetic_order": "none"}, "notes_on_the_results": {"notes": ["Every transition is moved up by 0.56 eV, which without the coupling would make the least direct gap 3.64 eV, as in HSE06. The coupling narrows r²SCAN's least direct gap by 0.52 eV, to 2.56 eV, which the shift makes 3.11 eV. It narrows r²SCAN's band gap by 0.51 eV, and the same change turns the 3.61 eV in HSE06 into 3.09 eV.", "The polarisations' onsets lie close together: their spread, from where one reaches 1 per μm to where all do, is 0.06 eV.", "Up to 10 eV, the mean ε₂, smoothed by 0.1 eV, has peaks of 3.1 at 3.3 eV, 4.6 at 5.4 eV, 2.3 at 7.0 eV and 2.7 at 8.3 eV.", "Sunlight (AM1.5G) offers 1.4 mA/cm² above the band gap of 3.09 eV, of which a film 500 nm thick on a mirror, with no reflection at its front, absorbs 1.3. With only the radiative loss of a perfect absorber with that gap, a film's efficiency would be 3.3%.", "Without the coupling, by the same functional and shift, absorption would reach 1 per μm at 3.64 eV, which is 0.03 eV above its band gap of 3.61 eV; the spread between polarisations would be 0.18 eV; the index at 589 nm would be 2.04; the Abbe number would be 13.6; a film's efficiency would be 0.8%."]}, "run_times": {"this_property": ["r²SCAN single point, 2 runs (56 atoms): 9 s (18 k-points) and 27 s (75 k-points) on 16 vCPUs (Intel Xeon).", "r²SCAN single point with band energies, 3 runs (56 atoms, 18 k-points): from 36 s (bands at 48 k-points) to 49 s (bands at 59 k-points) on 16 vCPUs (Intel Xeon), summing to 2.0 min.", "HSE06 single point with band energies (56 atoms, 12 k-points, bands at 7 k-points): 37 s on 32 vCPUs (Intel Xeon).", "r²SCAN+SOC single point with band energies (56 atoms, 18 k-points, with a search for the band edges over many further k-points): 36 s on 16 vCPUs (Intel Xeon).", "r²SCAN+SOC single point with independent-particle optics (56 atoms, 32 k-points, 256-point k-mesh for the optics, 536 bands): 21 min on 16 vCPUs (Intel Xeon).", "r²SCAN single point with independent-particle optics, 2 runs (56 atoms, 268 bands): 64 s (24 k-points, 12-point k-mesh for the optics, k·p interpolation between the k-points) and 1.8 min (32 k-points, 256-point k-mesh for the optics) on 16 vCPUs (Intel Xeon).", "Together these used 7.5 vCPU-hours."]}}